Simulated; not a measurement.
{"formula": "ZrTiIr2As2", "space_group": "Pm", "property": "spin–orbit splittings at the band edges", "method": {"name": "r²SCAN with spin–orbit coupling", "program": "dft", "known_error": "In our tests on 11 semiconductors with no atom heavier than tellurium, r²SCAN's split-off energies were typically 5% under the measured ones (in Carrier and Wei, arXiv:cond-mat/0403409), while its gaps are usually too narrow, and its spin splittings have had only one test against measurement (Sakano et al., arXiv:1205.3005)."}, "notes": ["The bands, and so the gap, were made self-consistent with spin–orbit coupling, with no atom moved.", "The remaining notes are on the crystal's structure and ground state.", "With spin–orbit coupling a gap in r²SCAN is usually too narrow, so it needn't be nearer the real one than the gap without."], "caution": "Some of these results are doubtful; see the notes after them.", "structure": {"cell": {"a": 8.51, "b": 4.253, "c": 12.754, "beta": 109.44}, "sites": [["Zr", "1a", 0, 0, 0], ["Zr", "1a", 0.2512, 0, 0.4964], ["Zr", "1a", 0.5031, 0, 0.9989], ["Zr", "1b", 0.1236, 0.5, 0.7458], ["Ti", "1a", 0.7466, 0, 0.4942], ["Ti", "1b", 0.3778, 0.5, 0.2491], ["Ti", "1b", 0.6262, 0.5, 0.7442], ["Ti", "1b", 0.8749, 0.5, 0.2503], ["Ir", "1a", 0.1877, 0, 0.8737], ["Ir", "1a", 0.4425, 0, 0.369], ["Ir", "1a", 0.6862, 0, 0.8655], ["Ir", "1a", 0.93, 0, 0.3709], ["Ir", "1b", 0.0662, 0.5, 0.1317], ["Ir", "1b", 0.3231, 0.5, 0.6247], ["Ir", "1b", 0.568, 0.5, 0.13], ["Ir", "1b", 0.8035, 0.5, 0.616], ["As", "1a", 0.126, 0, 0.2507], ["As", "1a", 0.3786, 0, 0.7472], ["As", "1a", 0.6268, 0, 0.249], ["As", "1a", 0.8699, 0, 0.7421], ["As", "1b", 0.2525, 0.5, 0.0027], ["As", "1b", 0.5012, 0.5, 0.4933], ["As", "1b", 0.7513, 0.5, 0.9978], ["As", "1b", 0.9954, 0.5, 0.495]], "relaxed_in": "r²SCAN", "starting_structure": "a calculated one from the Open Quantum Materials Database"}, "values": {"r²SCAN_gap_without_the_coupling_eV": 0.89, "r²SCAN_gap_with_the_coupling_eV": 0.73, "valence_top_at": "Γ", "conduction_bottom_at": "Γ", "valence_spin_splitting_meV": 0, "valence_spin_splitting_coefficient_α_eV_Å": 0.06, "conduction_spin_splitting_meV": 0, "conduction_spin_splitting_coefficient_α_eV_Å": "under 0.05"}, "ground_state": {"method": "r²SCAN", "program": "dft", "energy_above_hull_meV_per_atom": 11, "magnetic_order": "none"}, "notes_on_the_results": {"notes": ["Without the coupling, the valence edge at Γ has three levels within 5.4 meV. With it, the second pair of levels there lies 3.5 meV lower than the first, and the third 396 meV lower. The closest fit to one threefold level has a split-off energy of 394 meV. That doesn't count as a value, since without the coupling another level lies only 229 meV beyond them, and may be among those pairs.", "Without the coupling, the conduction edge isn't a threefold level that lies clear of the other bands, so it gets no split-off energy.", "Spins at the valence edge: the band's two branches lie within 1 meV of each other. Near Γ they part by 2αk, with a linear coefficient α of 0.06 eV Å along [0 1 0], under 0.05 roughly along [3 0 −1], and next to nothing at right angles to both. The spins circle round the point at right angles to k, in Rashba's pattern. Their component along any one axis makes up at most 57% of their squared length, with each direction of k weighted by its splitting squared. Rashba's pattern makes up 97% of the spins' squared length, with the same weights.", "Spins at the conduction edge: the band's two branches lie within 1 meV of each other. Near Γ they have no splitting that is linear in k, or one with a coefficient under 0.05 eV Å. The fit gives about 0.013, which is too small to be resolved here.", "The remaining notes are on the crystal's structure and ground state.", "The ground state's band edges weren't searched for again with spin–orbit coupling, so its gap with that may be too wide.", "At its size, the gap in r²SCAN is typically 20 to 40% too narrow, by our tests, and can be under half the real one."]}, "run_times": {"this_property": ["r²SCAN+SOC single point with band energies (24 atoms, 48 k-points, with a search for the band edges over many further k-points): 4.1 min on 16 vCPUs (AMD EPYC)."]}}